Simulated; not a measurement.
{"material": "Pd₂₀Sb₇ with Cu on 8 of 20 Pd sites and In on 1 of 7 Sb sites", "family": "alloyed compounds of solder joints and wire bonds", "design": {"compound": "Pd20Sb7", "pad_additive": "Cu", "pad_percent": 40, "solder_additive": "In", "solder_percent": 10}, "formula": "Pd12Cu8Sb6In", "started_from": "a measured structure of the plain compound (Wopersnow and Schubert, Journal of the Less Common Metals, 1977; Crystallography Open Database 9012386)", "space_group_of_that_start": "R-3", "method": "r²SCAN, at 0 K, with the cell and atoms relaxed and without spin–orbit coupling", "check_against_measurements": {"summary": "For plain compounds the change of volume passed its check against diffraction, where differences between two missed by 1.6 percentage points (root mean square, 106 crystals), or 2.1 for those of Fe and Co (19). So did an additive's effect on it in alloys without Fe or Co, missing by 0.8 in 10 series. The heat was compared with calorimetry on 52 crystals, and on 11 additions, whose effects it missed by 3.7 kJ for each mole of atoms, against a bar of 2.5, and the energy above rivals is unchecked.", "properties": {"change of volume": {"bar": "missed, with an error in an additive's effect of 1.01 percentage points in alloys with Fe or Co, the only ones that missed, against a bar of 1 and 1.7 for predicting no change", "least_change_taken_as_resolved": "2.2 percentage points"}, "heat of reaction": {"bar": "missed, with an error in a change of 11 kJ for each mole of atoms, against a bar of 8 and 27 for predicting no change", "least_change_taken_as_resolved": "11.1 kJ/mol of atoms"}}}, "warnings": "The compound is in the lowest of the ordered structures that were tried, which isn't always the one that is known, and it may form only when hot or under pressure. Most measured compounds of Cu, Ni, Fe and Co give out more heat than is calculated, so a positive heat needn't mean that one doesn't form. The rivals are the elements and a list of binary compounds, calculated in the same way, with no solid solutions or ternary compounds. Phonons aren't tested.", "volume_change_on_forming_from_the_solid_elements_percent": -12.3, "heat_of_formation_kJ_per_mole_of_atoms": -27.24, "energy_above_its_rivals_kJ_per_mole_of_atoms": 4.72, "rivals_lowest_mixture_by_shares_of_the_atoms": {"Cu": 0.296, "Pd2Sb": 0.481, "Pd5In3": 0.099, "PdSb": 0.123}, "largest_move_of_an_atom_on_relaxing_angstrom": 1.57, "largest_strain_of_the_cells_shape_percent": 3.0, "passes_the_test_of_stability": false, "test_of_stability": "On relaxing, no atom moves by over 0.6 Å and the cell's shape strains by at most 12%. The crystal also lies at most 5 kJ for each mole of atoms above its rivals, or, if the compound without additives already lies above its own rivals, at most 5 kJ more than that.", "volume_cubic_angstrom_per_atom": 15.802, "density_g_per_cm3": 10.239, "structure_before_relaxing": {"cell_angstrom": [[7.6314, 0.0, 0.0], [-1.2145, 7.5341, 0.0], [-1.2145, -1.426, 7.3979]], "symbols": ["Cu", "Pd", "Pd", "Pd", "Pd", "Pd", "Pd", "Pd", "Cu", "Cu", "Cu", "Cu", "Pd", "Cu", "Pd", "Pd", "Cu", "Cu", "Pd", "Pd", "Sb", "Sb", "Sb", "Sb", "Sb", "In", "Sb"], "fractional_positions": [[0.3774, 0.3774, 0.3774], [0.6226, 0.6226, 0.6226], [0.4769, 0.6614, 0.206], [0.5231, 0.3386, 0.794], [0.206, 0.4769, 0.6614], [0.794, 0.5231, 0.3386], [0.6614, 0.206, 0.4769], [0.3386, 0.794, 0.5231], [0.2242, 0.3386, 0.0015], [0.7758, 0.6614, 0.9985], [0.0015, 0.2242, 0.3386], [0.9985, 0.7758, 0.6614], [0.3386, 0.0015, 0.2242], [0.6614, 0.9985, 0.7758], [0.988, 0.1438, 0.6873], [0.012, 0.8562, 0.3127], [0.6873, 0.988, 0.1438], [0.3127, 0.012, 0.8562], [0.1438, 0.6873, 0.988], [0.8562, 0.3127, 0.012], [-0.0, 0.0, 0.0], [0.7235, 0.8766, 0.4543], [0.2765, 0.1234, 0.5457], [0.4543, 0.7235, 0.8766], [0.5457, 0.2765, 0.1234], [0.8766, 0.4543, 0.7235], [0.1234, 0.5457, 0.2765]]}, "structure_after_relaxing": {"cell_angstrom": [[7.6449, 0.1127, 0.0614], [-1.1008, 7.6175, -0.1556], [-1.1774, -1.6026, 7.3317]], "symbols": ["Cu", "Pd", "Pd", "Pd", "Pd", "Pd", "Pd", "Pd", "Cu", "Cu", "Cu", "Cu", "Pd", "Cu", "Pd", "Pd", "Cu", "Cu", "Pd", "Pd", "Sb", "Sb", "Sb", "Sb", "Sb", "In", "Sb"], "fractional_positions": [[0.50885, 0.49783, 0.51272], [0.74604, 0.77577, 0.77545], [0.44559, 0.59001, 0.19081], [0.50569, 0.37507, 0.8092], [0.18228, 0.45829, 0.61846], [0.80165, 0.51909, 0.36499], [0.63802, 0.17909, 0.43769], [0.35842, 0.80029, 0.5379], [0.19469, 0.33712, -0.06144], [0.75617, 0.62741, 1.05329], [-0.03934, 0.21074, 0.3456], [1.04508, 0.76359, 0.64715], [0.35377, -0.04521, 0.17129], [0.62445, 1.07021, 0.75364], [0.97138, 0.10375, 0.66232], [0.00945, 0.8553, 0.3151], [0.71266, 0.97011, 0.12165], [0.30013, 0.04134, 0.82466], [0.08909, 0.65325, 0.97187], [0.86195, 0.29375, 0.01987], [0.02334, 0.00036, 0.00138], [0.6957, 0.84347, 0.43469], [0.2871, 0.13499, 0.50951], [0.42221, 0.72079, 0.87139], [0.53566, 0.26252, 0.11909], [0.84206, 0.43153, 0.70912], [0.12797, 0.52973, 0.28264]]}, "additives_sites": "One ordered arrangement, the lowest that the learned potential PET-MAD found on relaxing candidates. It also gave the starting volume.", "run_times": ["search of arrangements with the learned potential PET-MAD (27 atoms): 310 s on 16 vCPUs (AMD EPYC).", "r²SCAN relaxation of the cell, 2 runs (27 atoms): 2,474 to 4,153 s each on 16 vCPUs (AMD EPYC, Intel Xeon).", "r²SCAN bands in the DFT code (27 atoms): 349 s on 16 vCPUs (AMD EPYC)."]}